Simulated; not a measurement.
{"title": "Co-reactant's ligand exchange, on hydroxylated hexagonal La₂O₃(0001), with 10.0 OH per nm²: first AlEt₃ monomer binds at O–H and loses Et as C₂H₆; and in this step H₂O replaces the grafted group's Et with OH, releasing C₂H₆", "sort": "co-reactant's ligand exchange", "process": "Steps of this sort occur in a co-reactant's half-cycle of atomic layer deposition. These molecules and this surface are one of many combinations that were calculated for comparison, and need not be a working process.", "equation": "O–AlEt₂* + H₂O → O–AlEt(OH)* + C₂H₆", "notation": "A star marks what is bound to the surface. The atoms before a grafted atom count the surface's hydrogens that its ligands have taken, and it may be bonded to more. Et is ethyl.", "surface": "hydroxylated hexagonal La₂O₃(0001), with 10.0 OH per nm², carrying the product of O–H* + AlEt₃ → O–AlEt₂* + C₂H₆. Its Al atom is bonded to one O and one OH of the face's own", "molecules": ["AlEt₃, triethylaluminium", "H₂O, water", "C₂H₆, ethane"], "series": [{"series": "on several surfaces: first AlEt₃ monomer binds at X–H and loses Et as C₂H₆; and in this step H₂O replaces the grafted group's Et with OH, releasing C₂H₆", "what_changes": "the surface", "here": "hydroxylated hexagonal La₂O₃(0001), with 10.0 OH per nm²"}, {"series": "on hydroxylated hexagonal La₂O₃(0001), with 10.0 OH per nm²: first AlL₃ binds at O–H and loses L as HL; and in this step H₂O replaces the grafted group's L with OH, releasing HL", "what_changes": "the ligand L", "here": "Et"}], "method": {"slab": "The slab was cut from the bulk crystal, with 2 layers of five planes, of which the lowest is held. Water was split on it, at places that were sought with the learned potential PET-MAD and ranked in r²SCAN+rVV10. Its top layer is an oxyhydroxide, with one OH in twelve buried. Its back is bare and relaxed. The cell has r²SCAN+rVV10's own lattice constants. The ending has many forms. This is the lowest that a search found in this cell, and an adsorbate may bring about a lower one. For this record DFT relaxed all but the 45 held atoms of the slab's 122 (AlLa₃₆C₄H₂₁O₆₀), in a periodic cell of 11.79 by 11.79 Å at 120° (1.20 nm²) that is 30 Å high.", "dft": "Plane-wave PAW DFT in our DFT code, with a cutoff of 540 eV (around which the plane waves fade out), the Γ point alone, Gaussian smearing of 0.01 eV and a dipole correction. Each gas is one molecule in a box, at the same cutoff. Structures were converged on r²SCAN+rVV10's own forces, to 0.03 eV/Å unless a doubt says otherwise, by our optimiser, in which a learned potential only chooses the next point. Each energy is then a single point with a search for lower electronic states, magnetic ones included. The values in HSE06-D3(BJ), rev-vdW-DF2, RPBE and ωB97M-V are such single points on r²SCAN+rVV10's structures, and not those methods' own minima or saddles. RPBE has no dispersion term, so can put a state that dispersion binds, as it does a large adsorbed molecule, far too high.", "search": "Paths were searched with the potential PET-MAD (PET-MAD-S 1.6, learned from r²SCAN without spin), with D3(BJ) added. From 8 choices of reacting atoms it relaxed 288 poses with the bonds half made, tried to climb from 39 of them to saddles, and drove the bonds from 20 other starts, and found 37 paths, repeats included. The choices were of these sorts: at the grafted Al, with the molecule's hydrogen going straight to the Et; at the grafted Al, with the molecule's proton passed on by an OH bonded to three La; at the grafted Al, with the molecule's proton passed on by an OH bonded to one Al and two La. A second learned potential made 180 further searches for saddles and relaxed 200 poses of the adsorbed gas. 9 of the lowest paths were then tried in DFT. The record gives one that runs downhill from the gas if there is one, and otherwise the lowest, preferring those without side reactions. Each saddle has a negative curvature in DFT, and was followed down on both sides. A lower path, or another reaction altogether, may exist. Any barrier between the gas and the path's start wasn't searched for in DFT.", "zero_point_terms": "They are harmonic, from the vibrations of 19 atoms at and around the reacting bonds, with all the others held. Each is for r²SCAN+rVV10's own states, and needn't suit a method whose value is between others.", "warnings": "The optimiser's points go through the program's interface for dynamics, which can warn of a trajectory's energy whenever the search jumps to an unrelated structure. A real change of electronic state at a given structure shows against its single point, and is then listed as a doubt."}, "known_errors": ["This sort of step missed our check against measurements. Against 4 measured apparent activation energies, of silanes with silica's OH and of water with Al–CH₃, with zero-point terms added, r²SCAN+rVV10 was off by 0.27 eV on average (31% of their mean size), and too low in 2. On the same structures the error was 0.26 eV (30%) in HSE06-D3(BJ), 0.28 eV (33%) in rev-vdW-DF2, 0.48 eV (56%) in RPBE. Of 5 differences over 0.3 eV between those cases, r²SCAN+rVV10 had the right sign in 3, and was off by 0.45 eV (55%) on average. One reference was measured in supercritical CO₂, and one is our slope through two measured rates. No barrier of a metal precursor, or on a nitride, was checked. As a rough test of energies, one molecule's ligand exchanges in r²SCAN+rVV10 released this share of a whole cycle's measured heat, which includes the film's condensation: 72% for Al₂O₃.", "In 97 random steps of this kind, searched with one potential, a second search with twice the tries found a path more than 0.1 eV lower, or one with no barrier, in 16, where barriers averaged 0.9 eV. Three slower ones hadn't ended, and neither search can find a mechanism that wasn't among its routes.", "On our structures, mostly of non-metals, VASP's single points repeated 133 of r²SCAN+rVV10's barriers to 0.008 eV on average (1% of their mean size), and 159 reaction energies to 0.012 eV (1%). A finer k-mesh moved such values by under 0.01 eV on average (under 1%), and by 0.17 eV at most.", "Energies are electronic ones, extrapolated to no smearing, with no zero-point, thermal or entropy terms and no spin–orbit coupling. They hold for this slab and coverage, and the slab's size wasn't varied for this case."], "doubts": ["Some of these results are doubtful; see the notes after them."], "reacting_bonds": {"site_and_mechanism": "at the grafted Al, with the molecule's proton passed on by an OH bonded to one Al and two La", "bonds_to_form": ["Al108–O123", "H124–O93", "H96–C117"], "bonds_to_break": ["O123–H124", "O93–H96", "Al108–C117"]}, "outcome": "One saddle was found on the path.", "values": [{"quantity": "barrier, for a later part of the step", "definition": "The energy of the saddle less that of the adsorbed complex. The path itself starts 0.25 eV above the latter, and no barrier between those two was calculated.", "eV": {"r²SCAN+rVV10": 1.09, "HSE06-D3(BJ)": 1.17, "rev-vdW-DF2": 1.15, "RPBE": 1.39, "ωB97M-V": 1.14}, "agreement": "The slab's 4 methods with dispersion span 0.08 eV, or 7% of r²SCAN+rVV10's value.", "zero_point_term_to_add_eV": {"r²SCAN+rVV10": -0.07}}, {"quantity": "saddle's energy from the gas, for a later part of the step", "definition": "The energy of the saddle less that of the reactants apart. It's negative where the saddle lies below the gas's level.", "eV": {"r²SCAN+rVV10": 0.28, "HSE06-D3(BJ)": 0.44, "rev-vdW-DF2": 0.46, "RPBE": 1.17, "ωB97M-V": 0.4}, "agreement": "The slab's 4 methods with dispersion agree on the sign, and span 0.18 eV, or 64% of r²SCAN+rVV10's value. RPBE, without dispersion, has the same sign as r²SCAN+rVV10.", "zero_point_term_to_add_eV": {"r²SCAN+rVV10": 0.04}}, {"quantity": "reverse barrier, for a part of the step", "definition": "The energy of the saddle less that of the path's end.", "eV": {"r²SCAN+rVV10": 2.03, "HSE06-D3(BJ)": 2.06, "rev-vdW-DF2": 2.06, "RPBE": 2.4, "ωB97M-V": 2.05}, "agreement": "The slab's 4 methods with dispersion span 0.03 eV, or 1% of r²SCAN+rVV10's value.", "zero_point_term_to_add_eV": {"r²SCAN+rVV10": -0.05}}, {"quantity": "adsorption energy", "definition": "The energy of the adsorbed complex less that of the reactants apart. It's negative where the gas binds. The value includes a change of the surface's own, in which La74–O100 parted. Only places near the reacting sites were searched.", "eV": {"r²SCAN+rVV10": -0.81, "HSE06-D3(BJ)": -0.73, "rev-vdW-DF2": -0.7, "RPBE": -0.22, "ωB97M-V": -0.73}, "agreement": "The slab's 4 methods with dispersion agree on the sign, and span 0.11 eV, or 14% of r²SCAN+rVV10's value. RPBE, without dispersion, has the same sign as r²SCAN+rVV10.", "zero_point_term_to_add_eV": {"r²SCAN+rVV10": 0.11}}, {"quantity": "reaction energy", "definition": "The energy of the products apart less that of the reactants apart. It's negative where the step releases energy. The surface after was relaxed from this path's end, and may not be in its lowest form.", "eV": {"r²SCAN+rVV10": -1.38, "HSE06-D3(BJ)": -1.2, "rev-vdW-DF2": -1.32, "RPBE": -1.5, "ωB97M-V": -1.25}, "agreement": "The slab's 4 methods with dispersion agree on the sign, and span 0.18 eV, or 13% of r²SCAN+rVV10's value. RPBE, without dispersion, has the same sign as r²SCAN+rVV10.", "zero_point_term_to_add_eV": {"r²SCAN+rVV10": 0.06}}, {"quantity": "reaction energy to the lowest product found", "definition": "The same equation's energy, to the lowest product of a separate search over sites and conformers, which a learned potential proposed and DFT relaxed. No path to that product was calculated. This case's series take this value. Its route or site, before it relaxed: at the grafted Al, with the molecule's hydrogen going straight to the Et. In it Al108 is bonded to O86, O93, O123 and C110; O123 is bonded to H125, Al108 and La81.", "eV": {"r²SCAN+rVV10": -2.02, "HSE06-D3(BJ)": -1.84, "rev-vdW-DF2": -1.93, "RPBE": -2.11, "ωB97M-V": -1.95}, "agreement": "The slab's 4 methods with dispersion agree on the sign, and span 0.18 eV, or 9% of r²SCAN+rVV10's value. RPBE, without dispersion, has the same sign as r²SCAN+rVV10."}, {"quantity": "reaction energy before anything leaves", "definition": "The energy of the path's end less that of the reactants apart.", "eV": {"r²SCAN+rVV10": -1.75, "HSE06-D3(BJ)": -1.62, "rev-vdW-DF2": -1.6, "RPBE": -1.23, "ωB97M-V": -1.65}, "agreement": "The slab's 4 methods with dispersion agree on the sign, and span 0.15 eV, or 9% of r²SCAN+rVV10's value. RPBE, without dispersion, has the same sign as r²SCAN+rVV10.", "zero_point_term_to_add_eV": {"r²SCAN+rVV10": 0.09}}, {"quantity": "desorption energy of what leaves", "definition": "The energy of the products apart less that of the path's end. It includes the surface's relaxation afterwards, and no barrier to it was searched for.", "eV": {"r²SCAN+rVV10": 0.37, "HSE06-D3(BJ)": 0.42, "rev-vdW-DF2": 0.29, "RPBE": -0.26, "ωB97M-V": 0.4}, "agreement": "The slab's 4 methods with dispersion agree on the sign, and span 0.13 eV, or 35% of r²SCAN+rVV10's value. RPBE, without dispersion, has the opposite sign to r²SCAN+rVV10.", "zero_point_term_to_add_eV": {"r²SCAN+rVV10": -0.03}}], "notes": ["No rate is given, since the barrier or the vibrations that were calculated don't support one."], "states": {"about": "All of these are r²SCAN+rVV10's, unless a key names another method. An atom's number is its place in the cell, and a bonded neighbour is any atom within about 1.3 times the sum of the covalent radii, which at a saddle can be a mere contact. Energies count from the surface before the step, with any arriving gas far away. An imaginary wavenumber is from DFT's curvature along a direction that the optimiser's model gave, so its size is a lower limit. Stiff vibrations are the harmonic ones above 1300 cm⁻¹, of the atoms around the reacting bonds alone. A slab's gap and edges are those of the whole thin slab at its k-points, surface states and underside included, so they aren't the material's own. Where a molecule has no bound empty level, its LUMO is a state of its box. The dipole is the whole cell's, and is positive where its positive end is on top.", "in_order": [{"state": "the surface before the step", "is": "a minimum", "lengths_Å": {"H96–C117": 3.82, "O93–H96": 0.98, "Al108–C117": 2.01}, "bonded_neighbours_Å": {"O93": "H96 0.98, Al108 1.83, La74 2.61, La78 2.79", "H96": "O93 0.98", "Al108": "O86 1.77, O93 1.83, C110 2.00, C117 2.01", "C117": "H121 1.10, H122 1.10, C116 1.54, Al108 2.01"}, "bader_charges_e": {"O93": -1.47, "H96": 0.62, "Al108": 2.46, "C117": -0.62}, "gap_eV": {"r²SCAN+rVV10": 4.0, "HSE06-D3(BJ)": 4.66}, "band_edges_from_the_vacuum_eV": {"r²SCAN+rVV10": {"highest_filled": -5.14, "lowest_empty": -1.13}, "HSE06-D3(BJ)": {"highest_filled": -5.74, "lowest_empty": -1.08}}, "dipole_e_Å": 0.34}, {"state": "the arriving gas", "is": "a molecule of H₂O", "lengths_Å": {"O123–H124": 0.96}, "stiff_vibrations_per_cm": [1642, 3811, 3913], "bonded_neighbours_Å": {"O123": "H124 0.96, H125 0.96", "H124": "O123 0.96"}, "bader_charges_e": {"O123": -1.13, "H124": 0.57}, "homo_lumo_gap_eV": {"r²SCAN+rVV10": 7.22, "HSE06-D3(BJ)": 7.97}}, {"state": "the adsorbed complex", "is": "a minimum off the path, the lowest that was found with the gas whole, which may lie at another site", "energy_eV": -0.81, "lengths_Å": {"O123–H124": 0.99, "O123–La73": 2.73, "H124–La79": 2.96}, "bonded_neighbours_Å": {"La73": "O83 2.35, O67 2.47, O85 2.47, O92 2.49, O90 2.53, O102 2.53, O123 2.73", "La79": "O83 2.34, O70 2.36, O100 2.40, O64 2.43, O87 2.57, O91 2.65, O68 2.86, H106 2.66", "O123": "H125 0.97, H124 0.99, La73 2.73", "H124": "O123 0.99"}, "bader_charges_e": {"La73": 2.17, "La79": 2.13, "O123": -1.25, "H124": 0.61, "sum over the atoms from the gas": -0.04}, "gap_eV": {"r²SCAN+rVV10": 4.07, "HSE06-D3(BJ)": 4.74}, "dipole_e_Å": 0.21, "other_bonds_since_the_reactants": "La73–O123 formed, and La74–O100 parted"}, {"state": "the path's start", "is": "a minimum", "energy_eV": -0.55, "lengths_Å": {"Al108–O123": 1.83, "H124–O93": 1.01, "H96–C117": 3.24, "O123–H124": 1.58, "O93–H96": 0.98, "Al108–C117": 2.0}, "other_bonds_since_the_reactants": "La75–O101 formed, and O93–Al108 parted"}, {"state": "the saddle", "is": "a saddle", "energy_eV": 0.28, "lengths_Å": {"Al108–O123": 1.81, "H124–O93": 0.99, "H96–C117": 1.89, "O123–H124": 1.76, "O93–H96": 1.03, "Al108–C117": 2.6}, "angles_deg": {"H124–O123–Al108": 97, "C117–Al108–O123": 88, "O123–H124–O93": 141, "H96–O93–H124": 98, "O93–H96–C117": 168, "Al108–C117–H96": 67}, "imaginary_wavenumber_per_cm": 161, "bonded_neighbours_Å": {"O93": "H124 0.99, H96 1.03, La78 2.64, La74 2.86", "H96": "O93 1.03", "Al108": "O86 1.78, O123 1.81, O100 1.95, C110 1.99", "C117": "H122 1.10, H121 1.11, C116 1.54, La81 3.10", "O123": "H125 0.96, Al108 1.81", "H124": "O93 0.99"}, "bader_charges_e": {"O93": -1.29, "H96": 0.56, "Al108": 2.5, "C117": -0.46, "O123": -1.4, "H124": 0.62}, "gap_eV": {"r²SCAN+rVV10": 3.33, "HSE06-D3(BJ)": 3.89}, "dipole_e_Å": 0.31, "other_bonds_since_the_reactants": "La75–O101 and O100–Al108 formed, and La77–O100 and O93–Al108 parted"}, {"state": "the path's end", "is": "a minimum", "energy_eV": -1.75, "lengths_Å": {"Al108–O123": 1.75, "H124–O93": 0.97, "H96–C117": 1.09, "O123–H124": 1.85, "O93–H96": 4.06, "Al108–C117": 3.94}, "bonded_neighbours_Å": {"O93": "H124 0.97, La78 2.39, La74 2.49", "H96": "C117 1.09", "Al108": "O123 1.75, O86 1.75, O100 1.84, C110 1.99", "C117": "H122 1.09, H121 1.09, H96 1.09, C116 1.52", "O123": "H125 0.96, Al108 1.75", "H124": "O93 0.97"}, "bader_charges_e": {"O93": -1.35, "H96": -0.02, "Al108": 2.51, "C117": 0.05, "O123": -1.43, "H124": 0.6}, "gap_eV": {"r²SCAN+rVV10": 4.03, "HSE06-D3(BJ)": 4.69}, "dipole_e_Å": 0.46, "other_bonds_since_the_reactants": "La75–O101 and O100–Al108 formed, and La77–O100 and O93–Al108 parted"}, {"state": "the surface after the step", "is": "a minimum", "lengths_Å": {"Al108–O123": 1.75, "H124–O93": 0.97, "O123–H124": 1.87}, "stiff_vibrations_per_cm": [1445, 2986, 3017, 3616, 3916], "bonded_neighbours_Å": {"O93": "H124 0.97, La78 2.42, La74 2.48", "Al108": "O123 1.75, O86 1.75, O100 1.85, C110 1.99", "O123": "H125 0.96, Al108 1.75", "H124": "O93 0.97"}, "bader_charges_e": {"O93": -1.34, "Al108": 2.51, "O123": -1.43, "H124": 0.6}, "gap_eV": {"r²SCAN+rVV10": 4.0, "HSE06-D3(BJ)": 4.67}, "band_edges_from_the_vacuum_eV": {"r²SCAN+rVV10": {"highest_filled": -4.95, "lowest_empty": -0.94}, "HSE06-D3(BJ)": {"highest_filled": -5.58, "lowest_empty": -0.91}}, "dipole_e_Å": 0.46, "other_bonds_since_the_reactants": "La75–O101 and O100–Al108 formed, and La77–O100 and O93–Al108 parted"}, {"state": "the leaving gas", "is": "a molecule of C₂H₆", "lengths_Å": {"H96–C117": 1.09}, "bonded_neighbours_Å": {"H96": "C117 1.09", "C117": "H122 1.09, H121 1.09, H96 1.09, C116 1.52"}, "bader_charges_e": {"H96": -0.02, "C117": 0.06}, "homo_lumo_gap_eV": {"r²SCAN+rVV10": 8.37, "HSE06-D3(BJ)": 8.77}}]}, "structures": {"about": "Positions in Å of the reacting groups and the atoms that hold them, with the vacuum along +z. The slab is periodic in its plane, so two bonded atoms may be printed a cell apart. The minima and saddles are r²SCAN+rVV10's.", "the path's start": "La74 2.02 7.98 15.95; La78 -0.03 11.02 15.68; La81 4.03 11.36 15.69; O86 4.10 9.27 16.88; O93 1.13 9.93 17.83; H96 1.60 10.79 17.78; O100 3.78 6.50 17.22; Al108 4.29 9.22 18.63; C110 5.80 8.17 19.47; C116 5.76 11.74 19.13; C117 4.40 11.07 19.39; H118 6.58 11.10 19.45; H119 5.92 11.94 18.06; H120 5.89 12.70 19.64; H121 3.59 11.74 19.06; H122 4.25 10.98 20.47; O123 2.73 8.41 19.12; H124 1.65 9.36 18.48; H125 2.58 8.21 20.05", "the saddle": "La74 1.99 8.02 15.72; La78 -0.02 11.07 15.72; La81 3.95 11.39 15.92; O86 4.05 9.04 16.68; O93 1.36 9.99 17.70; H96 2.26 10.38 18.03; O100 3.47 6.71 17.54; Al108 3.87 8.44 18.34; C110 5.51 8.05 19.41; C116 5.25 11.39 18.88; C117 3.77 10.97 18.99; H118 5.91 10.53 18.74; H119 5.46 12.08 18.05; H120 5.63 11.92 19.77; H121 3.16 11.87 19.15; H122 3.67 10.45 19.96; O123 2.35 8.19 19.30; H124 1.31 9.22 18.32; H125 2.31 8.69 20.12", "the path's end": "La74 1.92 8.05 15.81; La78 -0.02 11.01 15.75; La81 3.99 11.34 15.80; O86 4.11 9.06 16.90; O93 1.09 9.74 17.45; H96 3.97 11.56 19.63; O100 3.18 6.70 17.73; Al108 3.96 8.22 18.43; C110 5.63 7.67 19.35; C116 6.05 11.37 19.02; C117 4.98 11.66 20.06; H118 5.91 10.38 18.56; H119 6.01 12.12 18.22; H120 7.05 11.39 19.45; H121 5.07 12.67 20.46; H122 5.04 10.96 20.90; O123 2.77 8.95 19.50; H124 1.57 9.67 18.29; H125 2.98 9.11 20.42"}, "notes_on_the_results": {"doubts": ["At the path's start O123–H124 parted already. No saddle was located for that, and one may lie higher.", "In the adsorbed complex, from which the barrier counts, the gas is bonded to La73 and not to the reacting site. It binds there by 0.81 eV in r²SCAN+rVV10, so much of that value may be its release, and not the reaction's own barrier."]}, "run_times": ["search for the lowest product with the learned potential PET-MAD and D3(BJ), 2 runs (125 to 130 atoms): 453 to 506 s each on 16 vCPUs (AMD EPYC).", "first guesses at the step's saddles with the learned potential PET-MAD and D3(BJ), 2 runs (125 to 130 atoms): 431 to 523 s each on 16 vCPUs (AMD EPYC).", "relaxations with a learned potential, and not DFT, 3 runs (117 to 125 atoms): 24 to 44 s each on one shared H100.", "checks of the proposed structures with the learned potential PET-MAD and D3(BJ), 3 runs (125 to 130 atoms): 61 to 210 s each on 8 vCPUs (AMD EPYC, Intel Xeon).", "r²SCAN+rVV10 relaxation in our DFT code, with the learned potential PET-MAD choosing the steps, 15 runs (108 to 125 atoms): 62 to 233 s each on 16 vCPUs (AMD EPYC, Intel Xeon).", "r²SCAN+rVV10 single point in our DFT code, with a search for lower electronic states, 18 runs (108 to 125 atoms): 76 to 317 s each on 16 vCPUs (AMD EPYC, AMD EPYC 9755, Intel Xeon, Intel Xeon 6975P-C).", "r²SCAN+rVV10 relaxation of a molecule in our DFT code, with the learned potential PET-MAD choosing the steps, 4 runs (3 to 22 atoms): 12 to 64 s each on 8 vCPUs (AMD EPYC).", "r²SCAN+rVV10 single point of a molecule in our DFT code, with a search for lower electronic states, 4 runs (3 to 22 atoms): 15 to 40 s each on 8 vCPUs (AMD EPYC).", "search for the step's paths with the learned potential PET-MAD and D3(BJ) (125 atoms): 8,020 s on 16 vCPUs (AMD EPYC).", "searches for saddles and their ends with a learned potential, and not DFT, 3 runs (125 atoms): 40 to 354 s each on one shared H100.", "turning groups about their bonds, with no energies: 4 s on 4 vCPUs (Intel Xeon).", "r²SCAN+rVV10 search for saddles and their ends in our DFT code, with the learned potential PET-MAD choosing the steps (125 atoms): 2,266 s on 16 vCPUs (AMD EPYC).", "rev-vdW-DF2 single point in our DFT code, with a search for lower electronic states, 2 runs (117 to 122 atoms): 64 to 150 s each on 16 vCPUs (AMD EPYC).", "RPBE single point in our DFT code, with a search for lower electronic states, 2 runs (117 to 122 atoms): 45 to 97 s each on 16 vCPUs (AMD EPYC, Intel Xeon).", "HSE06-D3(BJ) single point in our DFT code, with a search for lower electronic states, 2 runs (117 to 122 atoms): 18 to 19 s each on one H100.", "ωB97M-V single point in our DFT code, with a search for lower electronic states, 2 runs (117 to 122 atoms): 38 to 41 s each on one H100.", "rev-vdW-DF2 single point of a molecule in our DFT code, with a search for lower electronic states, 2 runs (3 to 8 atoms): 11 to 15 s each on 8 vCPUs (AMD EPYC).", "RPBE single point of a molecule in our DFT code, with a search for lower electronic states, 2 runs (3 to 8 atoms): 6 to 11 s each on 8 vCPUs (AMD EPYC, Intel Xeon).", "HSE06-D3(BJ) single point of a molecule in our DFT code, with a search for lower electronic states, 2 runs (3 to 8 atoms): 12 to 24 s each on 8 vCPUs (AMD EPYC, Intel Xeon).", "ωB97M-V single point of a molecule in our DFT code, with a search for lower electronic states, 2 runs (3 to 8 atoms): 34 to 67 s each on 8 vCPUs (AMD EPYC, Intel Xeon).", "rev-vdW-DF2 single points on 4 structures in our DFT code, with a search for lower electronic states (125 atoms): 300 s on 16 vCPUs (AMD EPYC).", "RPBE single points on 4 structures in our DFT code, with a search for lower electronic states (125 atoms): 172 s on 16 vCPUs (AMD EPYC).", "HSE06-D3(BJ) single points on 4 structures in our DFT code, with a search for lower electronic states (125 atoms): 76 s on one H100.", "ωB97M-V single points on 4 structures in our DFT code, with a search for lower electronic states (125 atoms): 161 s on one H100.", "r²SCAN+rVV10 force constants by finite differences in our DFT code, 5 runs (117 to 125 atoms): 614 to 3,760 s each on 16 vCPUs (AMD EPYC, Intel Xeon).", "r²SCAN+rVV10 force constants by finite differences in our DFT code, 2 runs (3 to 8 atoms): 35 to 152 s each on 8 vCPUs (AMD EPYC)."]}